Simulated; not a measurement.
{"formula": "CaAgAsO4", "space_group": "I-4", "property": "band gap", "method": {"name": "HSE06, without phonons or spin–orbit coupling, but for the values that name the coupling", "program": "dft", "known_error": "In our tests on 80 compounds of Cu or Ag, HSE06 missed the measured gap by 0.35 eV on average, and was usually too narrow."}, "notes": ["Coordinates of k are in the reciprocal axes of the conventional cell."], "structure": {"cell": {"a": 5.619, "c": 7.868}, "sites": [["Ag", "2a", 0, 0, 0], ["Ca", "2b", 0, 0, 0.5], ["As", "2c", 0, 0.5, 0.25], ["O", "8g", 0.1671, 0.3138, 0.3696]], "relaxed_in": "r²SCAN", "starting_structure": "a calculated one from the Alexandria database"}, "values": {"band_gap_eV": 3.5, "gap_type": "indirect", "valence_top_at": "zone-boundary point k = (0, 0, 1)", "conduction_bottom_at": "Γ", "least_direct_gap_eV": 3.82, "least_direct_gap_at": "Γ", "band_gap_with_spin_orbit_eV": 3.46}, "ground_state": {"method": "r²SCAN", "program": "dft", "energy_above_hull_meV_per_atom": 110, "band_gap_eV": 2.21, "magnetic_order": "none"}, "notes_on_the_results": {"notes": ["The gap with spin–orbit coupling is HSE06's, less the 0.04 eV that the coupling takes from the gap in r²SCAN on this structure.", "The remaining notes are on the crystal's structure and ground state.", "The crystal lies 110 meV per atom above another structure of this formula, one from the Materials Project in space group Cmcm."]}, "run_times": {"this_property": ["HSE06 single point (7 atoms, 4×4×4 k-mesh): 6 s on 16 vCPUs (AMD EPYC).", "r²SCAN+SOC single point with band energies (7 atoms, 4×4×4 k-mesh, with a search for the band edges over many further k-points): 10 s on 16 vCPUs (AMD EPYC).", "Together these used 4.3 vCPU-minutes.", "Of these, the runs added for a study of the band edges with spin–orbit coupling (methods run: r²SCAN+SOC) used 2.7 vCPU-minutes.", "A calculation may also rest on runs that weren't added for it."]}}